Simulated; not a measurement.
{"formula": "CuMgRhF6", "space_group": "P4_2nm", "property": "refractive index and optical absorption", "method": {"name": "r²SCAN by independent particles, moved to HSE06's gap, without excitons, local fields, phonons or spin–orbit coupling", "program": "dft"}, "notes": ["The onsets share the error of HSE06's gap. In our tests on 13 compounds of Ru, Rh or Os without moments, to which it gave under 2.3 eV, HSE06's gap was always wider than the measured one, by 0.35 eV on average.", "The remaining notes are on the crystal's structure and ground state.", "r²SCAN puts Cu's and Ag's filled d levels too high, so such a compound's gap is typically 1 to 2 eV too narrow, and can close."], "caution": "Some of these results are doubtful; see the notes after them.", "structure": {"cell": {"a": 4.743, "c": 9.465}, "sites": [["Cu", "2a", 0, 0, 0], ["Mg", "2a", 0, 0, 0.3308], ["Rh", "2a", 0, 0, 0.6656], ["F", "4c", 0.1903, 0.1903, 0.4995], ["F", "4c", 0.1988, 0.1988, 0.1718], ["F", "4c", 0.2032, 0.2032, 0.8253]], "relaxed_in": "r²SCAN", "starting_structure": "a calculated one from the Alexandria database"}, "values": {"refractive_index_at_long_wavelengths": 2.47, "electronic_permittivity": 6.12, "refractive_index_at_589_nm": 0.29, "refractive_index_at_589_nm_by_polarisation": {"across c": 0.07, "along c": 0.73}, "birefringence_at_long_wavelengths": 0.312, "birefringence_at_589_nm": 0.652, "abbe_number": null, "onset_of_direct_absorption_at_1_per_μm_eV": 1.38, "onset_above_band_gap_eV": 0.03, "onset_of_direct_absorption_at_10_per_μm_eV": 1.43, "direct_absorption_at_589_nm_per_μm": 32, "efficiency_of_an_ideal_solar_cell_0.5_μm_thick_by_direct_absorption_percent": 30.5}, "ground_state": {"method": "r²SCAN", "program": "dft", "energy_above_hull_meV_per_atom": 109, "magnetic_order": "none"}, "notes_on_the_results": {"notes": ["The shift to HSE06's gap, of 0.85 eV, is probably set by d or f levels. It would then be false for the other transitions, and this spectrum far from the real one.", "Every transition is moved up by 0.85 eV, which makes the least direct gap 1.38 eV, as in HSE06. The band gap in HSE06 is 1.35 eV, and without phonons nothing is absorbed between the two.", "The transition across r²SCAN's least direct gap, at A, is weak: its Kane energy 2|p|²/m is 0.07 eV, as a mean over polarisations (0.07 across c and 0.09 along c). That is summed over the 3 transitions within about 0.03 eV of the lowest. No transition at that point up to 3.0 eV higher has a mean Kane energy of 1 eV. But absorption is strong just above that gap, so the transition across the least direct gap doesn't describe the edge.", "Up to 8 eV, the mean ε₂, smoothed by 0.1 eV, has peaks of 20 at 1.6 eV, 3.4 at 2.4 eV and 0.39 at 3.7 eV.", "Light of 589 nm lies above the direct gap, so the index there is the real part of a complex one, which we haven't tested and which can change fast with the wavelength. The mean index rises by 0.0529 from 656 to 486 nm, for an Abbe number of -13.8, which doesn't count, since the crystal absorbs at or near those wavelengths.", "Sunlight (AM1.5G) offers 34.8 mA/cm² above the band gap of 1.35 eV, of which a film 500 nm thick on a mirror, with no reflection at its front, absorbs 31.7. With only the radiative loss of a perfect absorber with that gap, a film's efficiency would be 30.5%. That is as uncertain as the absorption near the edge.", "The shift exceeds the gap that it corrects, so the strength of the absorption near the edge is uncertain."], "on_the_method": {"known_error": "In our test on pyrite, in which so large a shift was set by d levels, this method put the edge of absorption over 1 eV too high."}}, "run_times": {"this_property": ["HSE06 single point with band energies (18 atoms, 64 k-points, bands at 3 k-points): 40 s on 16 vCPUs (AMD EPYC).", "r²SCAN single point with independent-particle optics (18 atoms, 144 k-points, 147 bands, k·p interpolation between the k-points): 67 s on 4 vCPUs (AMD EPYC).", "r²SCAN single point with independent-particle optics (18 atoms, 144 k-points, 1 k-point for the optics, 33 empty bands): 38 s on 4 vCPUs (AMD EPYC).", "Together these used 18 vCPU-minutes."]}}